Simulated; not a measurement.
{"material": "amorphous Ga₇₀Zn₃₀ oxide", "family": "amorphous oxide semiconductors", "design": {"base": "Ga", "second": "Zn", "second_percent": 30, "third": null, "third_percent": 0, "fourth": null, "fourth_percent": 0}, "nominal_atomic_percent": {"Ga": 29.79, "O": 57.45, "Zn": 12.77}, "method": "One cell of this glass, which learned potentials quenched from the melt and DFT then relaxed. One cell's values scatter about the glass's. Springs kept the hot anions from pairing. So fast a quench leaves more disorder than a real glass has, and the composition may really crystallise or unmix. VASP then calculated the cells in r²SCAN+rVV10 at one k-point, without spin. A cell counts as relaxed if no force is over 0.15 eV/Å. A learned potential proposes how the ions follow a strain or a field, and directions in which it slides are pinned. That can leave one cell's modulus a fifth too high. The moduli are Voigt's averages, an upper bound. Neighbours are counted within 1.32 times the cation's usual distance to its three nearest anions, and their means are over the cations. The mean bond length averages each kind of bond's median. The formation energy is from the elements' crystals and molecules, whose runs had their own cutoff and k-meshes, with no correction. The electrons' responses are plain r²SCAN's. ε∞ is from our DFT code, by perturbation theory on a 3×3×3 mesh, with the cells as VASP had relaxed them. The ions' part of κ is VASP's, with Born charges from a finite field at one k-point. The spectrum is VASP's, of independent electrons on a 3×3×3 mesh, with the empty bands raised by HSE06's shift. Tauc's line is fitted where α is 30,000 to 200,000 per cm, and no gap is given where it ends well below the cells' lowest transitions. The index is at 633 nm, from our DFT code's ε∞, with that spectrum's dispersion.", "check_against_measurements": {"summary": "Against measurements on dense films and bulk glasses of oxides and oxynitrides, this method's mean error, and its root-mean-square error in a change, were: density 1% low and 5% (45 cases); Young's modulus 18% low and 21% (29 cases); index 1% high and 3% (34 cases); dielectric constant κ 3% low and 37% (76 cases); Tauc gap 13% low and 23% (31 cases, and 1 with no value). Over amorphous materials of all sorts, they were 1% high and 2% for 50 bond lengths, and 1% high and 13% for 53 coordination numbers. No formation energy or thermal conductivity was compared. Those cases had ε∞ from VASP's finite field at one k-point, so the index and κ with our DFT code's ε∞ haven't been compared with measurements.", "properties": {"density": {"bar": "met", "least_change_taken_as_resolved": "12%"}, "Young's modulus": {"bar": "missed, with an error in a change of 21% (23% among films), against a bar of 11% and 64% for predicting no change", "least_change_taken_as_resolved": "26%"}, "refractive index": {"bar": "missed, with an error in a change of 4.1% among films, against a bar of 3.5% and 19% for predicting no change", "least_change_taken_as_resolved": "7%"}, "dielectric constant κ": {"bar": "missed, with an error in a change of 37% (45% among films), against a bar of 15% and 90% for predicting no change", "least_change_taken_as_resolved": "57%"}, "mean bond length": {"bar": "missed, with an error in a change of 2.7% among films, against a bar of 2% and 22% for predicting no change", "least_change_taken_as_resolved": "4%"}, "mean coordination number": {"bar": "missed, with an error in a change of 13% (15% among films), against a bar of 10% and 69% for predicting no change", "least_change_taken_as_resolved": "17%"}}}, "atoms_in_the_cell": {"Ga": 30, "O": 58, "Zn": 13}, "density_g_per_cm3": 5.262, "youngs_modulus_gpa": 113.669, "mean_coordination": 4.465, "mean_bond_length_angstrom": 1.91, "formation_energy_ev_per_atom": -1.886, "static_dielectric_constant": 11.852, "refractive_index": 1.949, "bulk_modulus_gpa": 104.316, "shear_modulus_gpa": 43.109, "electronic_dielectric_constant": 3.674, "hse06_gap_between_levels_at_gamma_ev": 3.157, "failures": [], "structure_from_the_learned_potential": {"cubic_cell_side_angstrom": 10.718, "positions_angstrom": {"Ga": [[2.497, 4.592, 2.945], [7.891, 4.793, 2.363], [0.571, 8.032, 10.695], [3.301, 6.71, 1.044], [8.848, 1.604, 7.442], [10.269, 9.605, 8.185], [7.807, 9.611, 6.598], [3.27, 1.584, 5.226], [4.299, 9.511, 6.728], [6.093, 6.893, 7.237], [3.652, 0.739, 1.818], [2.641, 4.844, 5.967], [0.264, 10.381, 5.001], [3.966, 7.083, 4.544], [8.965, 7.006, 8.447], [8.543, 7.795, 1.32], [6.552, 1.789, 9.574], [6.825, 0.319, 1.257], [9.033, 3.951, 9.814], [5.993, 2.118, 3.757], [5.347, 3.42, 1.095], [8.331, 6.946, 4.962], [6.245, 6.285, 10.637], [0.392, 1.496, 9.79], [2.597, 10.048, 9.54], [0.575, 2.576, 6.019], [0.891, 4.484, 8.699], [10.569, 4.929, 4.088], [0.339, 7.626, 3.222], [5.816, 4.807, 4.565]], "O": [[5.814, 4.534, 10.43], [3.348, 10.033, 0.455], [6.191, 3.124, 5.314], [9.41, 3.751, 3.285], [4.022, 8.895, 5.036], [6.713, 2.112, 0.679], [0.78, 9.554, 9.667], [1.02, 5.889, 2.936], [5.183, 2.476, 8.537], [5.277, 10.529, 2.156], [5.46, 6.424, 5.452], [7.078, 7.077, 9.218], [1.508, 3.287, 2.132], [6.498, 10.698, 10.069], [7.867, 9.515, 1.588], [4.823, 7.412, 0.206], [7.783, 8.764, 4.972], [1.016, 8.751, 4.56], [7.395, 1.079, 3.257], [4.654, 6.093, 8.083], [8.055, 2.699, 8.814], [3.834, 4.876, 4.229], [10.638, 7.773, 7.863], [4.199, 1.792, 3.668], [1.766, 5.635, 7.55], [7.496, 5.546, 4.049], [7.884, 6.641, 6.81], [1.178, 3.989, 4.974], [2.442, 6.612, 5.429], [3.204, 8.964, 8.144], [6.183, 3.812, 2.726], [7.295, 6.408, 1.425], [9.973, 0.223, 3.571], [7.325, 0.679, 6.921], [2.715, 4.021, 9.396], [2.067, 6.974, 10.4], [10.113, 6.354, 5.134], [9.224, 7.556, 3.025], [10.531, 1.209, 0.801], [3.584, 4.955, 1.447], [4.268, 0.614, 6.462], [8.458, 9.03, 8.268], [9.937, 0.715, 8.622], [0.814, 2.889, 7.744], [2.148, 1.095, 9.3], [8.769, 4.128, 0.875], [3.572, 7.639, 2.701], [5.967, 8.829, 7.277], [0.704, 8.657, 1.716], [2.237, 0.188, 2.846], [0.138, 3.375, 10.125], [3.962, 2.263, 0.856], [9.482, 2.339, 5.864], [9.733, 5.265, 8.743], [1.483, 1.042, 5.461], [3.297, 3.125, 6.376], [9.536, 7.516, 10.513], [9.84, 10.148, 6.39]], "Zn": [[2.944, 6.972, 8.531], [2.434, 3.432, 0.447], [4.609, 4.36, 8.883], [2.94, 2.391, 8.176], [0.808, 7.139, 6.325], [2.766, 9.297, 3.623], [6.747, 9.062, 9.211], [8.315, 9.816, 3.465], [0.523, 10.632, 1.945], [5.755, 1.898, 6.771], [4.762, 8.951, 1.29], [8.985, 1.936, 4.016], [10.375, 3.033, 1.536]]}}, "structure_relaxed_by_dft": {"cubic_cell_side_angstrom": 10.689, "positions_angstrom": {"Ga": [[2.505, 4.535, 2.957], [7.859, 4.787, 2.355], [0.563, 7.993, 10.666], [3.285, 6.654, 1.034], [8.805, 1.626, 7.419], [10.243, 9.591, 8.171], [7.789, 9.587, 6.578], [3.25, 1.582, 5.194], [4.291, 9.486, 6.702], [6.1, 6.879, 7.227], [3.639, 0.728, 1.826], [2.656, 4.846, 5.967], [0.263, 10.352, 4.985], [3.986, 7.062, 4.517], [8.959, 6.997, 8.42], [8.508, 7.774, 1.312], [6.508, 1.815, 9.57], [6.804, 0.324, 1.251], [9.001, 3.958, 9.788], [5.979, 2.115, 3.736], [5.277, 3.454, 1.103], [8.324, 6.937, 4.93], [6.221, 6.267, 10.592], [0.384, 1.509, 9.755], [2.59, 10.02, 9.532], [0.575, 2.577, 6.018], [0.893, 4.489, 8.687], [10.55, 4.903, 4.074], [0.343, 7.577, 3.225], [5.819, 4.789, 4.562]], "O": [[5.812, 4.511, 10.378], [3.325, 9.975, 0.486], [6.191, 3.103, 5.307], [9.391, 3.725, 3.268], [4.033, 8.88, 5.0], [6.683, 2.128, 0.705], [0.77, 9.538, 9.664], [1.045, 5.848, 2.906], [5.137, 2.471, 8.512], [5.27, 10.482, 2.172], [5.482, 6.422, 5.436], [7.045, 7.056, 9.167], [1.518, 3.23, 2.142], [6.446, 10.683, 10.039], [7.867, 9.501, 1.564], [4.786, 7.384, 0.178], [7.754, 8.746, 4.945], [1.016, 8.715, 4.562], [7.382, 1.069, 3.25], [4.628, 6.075, 8.025], [8.01, 2.717, 8.787], [3.851, 4.86, 4.227], [10.643, 7.765, 7.849], [4.177, 1.809, 3.632], [1.766, 5.628, 7.521], [7.502, 5.517, 4.05], [7.899, 6.631, 6.782], [1.201, 3.976, 4.958], [2.454, 6.611, 5.401], [3.184, 8.941, 8.118], [6.157, 3.813, 2.729], [7.237, 6.406, 1.431], [9.944, 0.222, 3.552], [7.294, 0.683, 6.893], [2.703, 4.015, 9.374], [2.04, 6.903, 10.366], [10.121, 6.354, 5.103], [9.195, 7.505, 3.012], [10.488, 1.203, 0.797], [3.619, 4.894, 1.449], [4.239, 0.619, 6.446], [8.44, 9.001, 8.259], [9.885, 0.725, 8.604], [0.79, 2.875, 7.752], [2.15, 1.099, 9.292], [8.739, 4.142, 0.873], [3.575, 7.608, 2.678], [5.959, 8.818, 7.259], [0.706, 8.619, 1.718], [2.214, 0.198, 2.865], [0.142, 3.386, 10.129], [3.947, 2.229, 0.819], [9.448, 2.358, 5.842], [9.719, 5.256, 8.702], [1.473, 1.033, 5.466], [3.294, 3.115, 6.361], [9.499, 7.468, 10.471], [9.801, 10.119, 6.372]], "Zn": [[2.929, 6.963, 8.505], [2.4, 3.378, 0.435], [4.584, 4.362, 8.847], [2.961, 2.369, 8.157], [0.83, 7.151, 6.297], [2.749, 9.262, 3.613], [6.723, 9.056, 9.187], [8.264, 9.817, 3.453], [0.515, 10.594, 1.933], [5.728, 1.898, 6.754], [4.747, 8.896, 1.316], [8.97, 1.928, 4.001], [10.343, 3.024, 1.54]]}}, "run_times": ["r²SCAN response to a field in our DFT code, 4 runs (101 atoms): 27 to 30 s each on one H100."]}